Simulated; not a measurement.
{"formula": "La2NiGeO6", "space_group": "P2_1/c", "property": "Bader charges", "method": {"name": "r²SCAN+U (U = 2.4 eV on Ni), with Bader's analysis of the density", "program": "our DFT code", "known_error": "In our tests on over 100 crystals, our DFT code's and VASP's mean charges of an element differed by 0.01 e in the median, and by about 0.3 e at most, in perchlorates, where our DFT code's match a calculation with all the electrons."}, "notes": ["A Bader charge is not an oxidation state: in a salt it's usually smaller, and in an alloy it also counts how the atoms share the space.", "Our own script averages the atoms' charges, and gives any maximum of the density on a bond between two like atoms of a non-metal or metalloid to those atoms.", "The remaining notes are on the crystal's structure and ground state.", "In our tests on oxides of divalent Mn or Ni, the gap in r²SCAN with a U was mostly too narrow, by up to 1.8 eV.", "r²SCAN+U can choose the wrong magnetic order, or give one to a crystal that really has none."], "structure": {"cell": {"a": 5.525, "b": 5.492, "c": 9.522, "beta": 125.26}, "sites": [["La", "4e", 0.2553, 0.023, 0.75], ["Ni", "2a", 0, 0, 0], ["Ge", "2d", 0.5, 0, 0.5], ["O", "4e", 0.1907, 0.0092, 0.2611], ["O", "4e", 0.2741, 0.7149, 0.0375], ["O", "4e", 0.3256, 0.2335, 0.0381]], "relaxed_in": "r²SCAN+U (U = 2.4 eV on Ni)", "starting_structure": "a calculated one from the Alexandria database"}, "values": {"mean_charges_e": {"La": 2.16, "Ni": 1.33, "Ge": 2.51, "O": -1.36}, "mean_basin_volumes_Å3": {"La": 17.2, "Ni": 8.3, "Ge": 5.9, "O": 11.5}}, "ground_state": {"method": "r²SCAN+U", "program": "our DFT code", "energy_above_hull_meV_per_atom": 0, "magnetic_order": "antiferromagnetic"}, "run_times": {"this_property": ["Our DFT code, r²SCAN+U single point with Bader charges (40 atoms, 96 k-points, spin-polarised): 2.0 min on 16 vCPUs (AMD EPYC)."]}}